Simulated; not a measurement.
{"formula": "Ga2CrMoO6", "space_group": "C2/c", "property": "surface energy and band edges", "of": {"face": "(1 0 0)", "termination": "Ga, with O at 0.55 Å beneath it as cut"}, "method": {"name": "r²SCAN+U (U = 1 eV on Cr and 2.7 eV on Mo) on a slab, with HSE06 for the band edges that are marked so", "program": "dft", "known_error": "Magnets with a gap are untested, and on ten faces of other crystals ionisation energies were on average 0.8 eV too low in r²SCAN and 0.4 eV off in HSE06, and up to 1.7 and 1.1 too low. No slab in those tests had a U."}, "notes": ["The slab was started in the crystal's magnetic order, and no other was tried at the face.", "The band edges are the crystal's own, and leave out the face's states in the gap.", "The moments are sizes, for each element's outermost atoms, however deep those lie. Each is within a sphere whose radius is about 0.4 of its atom's shortest bond, so a change in that bond at the face changes the value by that alone.", "The cut breaks 8.4 Ga–O (1.88 Å) bonds per nm², for the two new faces together.", "With a U, the d or f electrons at a face may have several states, and no other was sought.", "The slab is bare and stoichiometric. A learned potential (PET-OMat) chose its cut and starting positions, from which r²SCAN+U relaxed it, with its middle held. A reconstruction may have been missed.", "The remaining notes are on the crystal's structure and ground state.", "The gap in r²SCAN+U may be too narrow, but a U on Mo or W can also open a gap in a crystal that is really a metal.", "r²SCAN+U can choose the wrong magnetic order, or give one to a crystal that really has none."], "caution": "Some of these results are doubtful; see the notes after them.", "values": {"surface_energy_J_per_m2": 1.25, "ionisation_energy_eV": 6.8, "electron_affinity_eV": 4.27, "ionisation_energy_hse06_eV": 6.64, "electron_affinity_hse06_eV": 3.81, "gap_at_face_eV": 1.73, "filled_surface_states_above_valence_top_eV": 0.8, "tensile_surface_stress_averaged_over_directions_N_per_m": -1.5, "outer_atoms_move_out_from_slab_middle_A": {"Ga": -0.65}, "moment_within_spheres_of_topmost_atoms_μB": {"Mo": 1.64, "Cr": 2.37}, "their_moment_within_spheres_in_the_crystal_μB": {"Mo": 1.77, "Cr": 2.4}}, "structure": {"cell": {"a": 9.673, "b": 8.916, "c": 5.314, "beta": 100.68}, "sites": [["Ga", "8f", 0.1916, 0.0929, 0.3077], ["Cr", "4e", 0, 0.4093, 0.25], ["Mo", "4e", 0, 0.7653, 0.25], ["O", "8f", 0.1107, 0.4183, 0.6134], ["O", "8f", 0.1153, 0.2564, 0.1286], ["O", "8f", 0.1338, 0.0755, 0.6168]], "relaxed_in": "r²SCAN+U (U = 1 eV on Cr and 2.7 eV on Mo)", "starting_structure": "a calculated one from the Alexandria database", "slab": {"atoms": 200, "thickness_A": 23.8, "surface_cell": {"a": 5.31, "b": 17.83, "gamma": 90.0}}}, "ground_state": {"method": "r²SCAN+U", "program": "dft", "energy_above_hull_meV_per_atom": 7, "magnetic_order": "antiferromagnetic"}, "notes_on_the_results": {"notes": ["Those differ slightly, which adds to the error of any difference between the runs, and can by itself fail a check."]}, "run_times": {"this_property": ["The learned potential PET-OMat, first guess at the structure, which DFT may not use (40 atoms): 8 s on 4 vCPUs (Intel Xeon).", "The learned potential PET-OMat, screening and relaxations of candidate slabs, 4 runs: from 2.1 min (at most 96 atoms, 1 face) to 8.3 min (at most 200 atoms, 9 faces) on 16 vCPUs, summing to 15 min.", "r²SCAN+U relaxation in a fixed cell, 6 runs (spin-polarised, cell with vacuum): from 34 s (40 atoms, 12 k-points, 5 steps) to 5.8 min (200 atoms, 4 k-points, 5 steps) on 16 vCPUs, summing to 16 min.", "r²SCAN+U single point, 12 runs (spin-polarised): from 29 s (40 atoms, 16 k-points, cell with vacuum) to 14 min (200 atoms, 8 k-points, cell with vacuum) on 16 vCPUs, summing to 31 min.", "r²SCAN+U single point with band energies, 4 runs (spin-polarised): from 20 s (40 atoms, 16 k-points, bands at 1 k-point) to 23 min (200 atoms, 8 k-points, bands at 22 k-points, cell with vacuum) on 16 vCPUs, summing to 30 min.", "HSE06 single point with band energies (40 atoms, 16 k-points, bands at 2 k-points, spin-polarised): 68 s on 32 vCPUs (Intel Xeon).", "PBEsol+U single point (40 atoms, 9 k-points, spin-polarised): 22 s on 4 vCPUs (AMD EPYC).", "HSE06 single point (40 atoms, 16 k-points, spin-polarised): 10 min on 16 vCPUs (AMD EPYC).", "HSE06 single point, 3 runs (spin-polarised, cell with vacuum): from 2.1 min (80 atoms, 2 k-points) to 9.2 min (120 atoms, 3 k-points) on 16 vCPUs, summing to 15 min.", "Together these used 32 vCPU-hours.", "These runs were for 3 cuts of its faces together."]}}